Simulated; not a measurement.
{"material": "HfO2 with La on 6.25% of the cation sites and Ta on 6.25% of the cation sites, as a (001) film at -2% biaxial strain", "series": ["Fluorite oxides with 2 La on cation sites and 2 Ta on cation sites, in a cell of 32 formula units, as a (001) film at -2% strain: the host changes", "HfO2 with 2 X on cation sites and 2 Ta on cation sites, in a cell of 32 formula units, as a (001) film at -2% strain: the element X changes", "HfO2 with 2 La on cation sites and 2 Ta on cation sites, in a cell of 32 formula units, as a (001) film: the strain changes"], "method": "Plane-wave PAW DFT in our DFT code, with static nuclei, in a neutral periodic cell of 32 formula units, Hf28La2Ta2O64. Structures were searched with the learned potential PET-MAD, which also proposed the steps, and relaxed on r²SCAN+rVV10's forces at the k-point (¼, ¼, ¼). Values in r²SCAN, PBEsol and LDA are each relaxed again in that functional, on its own lattice, and HSE06's are single points on the r²SCAN+rVV10 structures. Energies, gaps and charges are taken on four k-points that include Γ, after a search for lower electronic states, which also tries spin in the main method, and in the others if the gap is narrow. A gap is between the last filled and the first empty level there, a defect's included. The smooth cutoff is centred at 570 eV, or 510 eV in HSE06. The film is a bulk cell with no surfaces, whose plane is held at this strain from the same composition's stress-free polar phase (positive is tensile). It can stretch and shear out of that plane. The polar phase's long axis is a, its polar and spacer layers alternate along b, and its polar axis is c. Space groups are those of the pure oxides. The starting state was tested for a plateau by relaxing its atoms further, towards 0.001 eV/Å, and then its cell if they moved, and any fall of over 0.5 meV per formula unit was kept. The reversed states and any minimum on a route weren't tested so. The cations are in one fixed quasi-random arrangement. Coordinations are Hoppe's effective ones, with their weighted bond lengths. The dopants' and vacancies' sites aren't searched again in the reversed state, so it can differ in energy. Uniform reversal is a climbing elastic band on which the rows of anions along c are held in step, as is the ions' net shift along a and b. The atoms are otherwise free. A barrier is its top over the starting state. That top wasn't tested for a second unstable direction, so a lower way may lie beside it. The polarisation is half the charge that a reversal moves along c, by Berry phases. Those phases, and the images' and the reversed state's energies, are at (¼, ¼, ¼). The steepest slope is the field along c at which the band's own path would run downhill throughout. Nothing is relaxed in a field, so it only estimates the intrinsic coercive field. Real films switch by nuclei and moving walls, at lower fields. The free path holds no atoms, and its barrier depends on the cell's size. It was searched with PET-MAD, on which its way between the saddles rests. The other methods have only the saddle that is highest in the main one.", "known_errors": ["The checks against measurements give mean differences, for r²SCAN+rVV10 unless another method is named. Our marks were set beforehand. A value's is in brackets, and changes between compositions or stresses have to be within 50% of their size, with 80% going the right way.", "The polarisation by the tetragonal route, against spontaneous ones inferred from Y-doped HfO2 films: 12% off on 3 values (mark 20%). This met our marks.", "That polarisation, against √3 times the remanent one of (111) HfO2 films with Ce, Y or Zr: 2.1 times as large on 5 values (mark 20%); the changes are 46% off; 2 of 2 go the right way. This missed our marks. A remanent value counts only the part of a film that is polar and switches.", "The steepest slope of a uniform reversal's energy against its polarisation, on the route where it's least, against the coercive fields along c of (111) HfO2 films with Ce, Y or Zr: 7.7 times as large on 5 values (mark 50%). This missed our marks. Films switch by nuclei and moving walls.", "Barriers have no measured values. Other dopants weren't checked, nor the effects of vacancies or strain.", "VASP's r²SCAN+rVV10 differs by 4% on 22 barriers (of 74 meV per formula unit on average).", "In undoped crystals, on 24 barriers (of 106 meV per formula unit on average), the differences from the RPA are 5% for r²SCAN+rVV10, 7% for r²SCAN, 5% for PBEsol, 9% for LDA and 12% for HSE06.", "The free path is searched twice, the second time harder, and the lower sound one is kept. ", "Our DFT code warns that the Berry phases' mesh is coarse, but 2×2×4 k-points changed 15 polarisations by 0.3% at most.", "Another quasi-random arrangement of the dopants changed 48 uniform barriers by 11% on average, and 37 meV per formula unit at most."], "starting_state": {"r²SCAN+rVV10": {"a_b_c_A": [5.15, 4.957, 5.152], "angles_deg": [89.4, 89.7, 90.0], "volume_per_cation_site_A3": 32.88, "by_element": {"La": {"coordination": 6.8, "bond_A": 2.347, "bader_charge_e": 2.14}, "Hf": {"coordination": 6.7, "bond_A": 2.118, "bader_charge_e": 2.72}, "Ta": {"coordination": 6.6, "bond_A": 2.036, "bader_charge_e": 3.04}, "O": {"coordination": 3.3, "bond_A": 2.115, "bader_charge_e": -1.35}}, "mean_anion_shifts_from_fluorite_A": {"tetragonal_along_a": 0.336, "polar_along_c": 0.293, "antipolar_along_c": 0.291}, "mean_stress_in_the_plane_GPa": -9.8}, "gap_eV": {"r²SCAN+rVV10": 4.15, "HSE06": 5.31}}, "uniform_reversal": {"by the tetragonal structure": {"motion": "The threefold oxygens go back through their fluorite sites, and the same layers end polar.", "barrier_meV_per_formula_unit": {"r²SCAN+rVV10": 66.3, "r²SCAN": 66.2, "PBEsol": 58.6, "LDA": 54.3, "HSE06": 59.9}, "polarisation_uC_per_cm2": {"r²SCAN+rVV10": 57.6, "r²SCAN": 55.9, "PBEsol": 57.4, "LDA": 59.1}, "steepest_slope_as_a_field_there_and_back_MV_per_cm": {"r²SCAN+rVV10": [16.0, 15.9], "r²SCAN": [15.6, 15.4], "PBEsol": [14.9, 14.8], "LDA": [14.5, 14.1]}, "reversed_state's_energy_meV_per_formula_unit": {"r²SCAN+rVV10": -6.9, "r²SCAN": -6.9, "PBEsol": -6.6, "LDA": -6.8}, "r²SCAN+rVV10": {"band": "It began as a straight one by the undistorted tetragonal structure, since a band by way of the relaxed tetragonal minimum was higher.", "anions'_mean_travel_against_the_cations_A": 0.584, "effective_charge_of_an_anion_over_that_travel_e": -2.03, "images": {"charge_switched_uC_per_cm2": [0.0, 6.5, 13.4, 21.8, 33.5, 43.5, 61.3, 78.2, 85.4, 94.1, 101.8, 108.7, 115.2], "energy_meV_per_formula_unit": [0.0, 8.3, 29.2, 53.9, 66.2, 61.9, 57.1, 61.9, 59.4, 45.7, 22.7, 1.7, -6.9], "largest_force_left_eV_per_A": 0.03}}, "top": {"r²SCAN+rVV10": {"a_b_c_A": [5.15, 4.957, 5.146], "angles_deg": [89.4, 89.4, 90.0], "volume_per_cation_site_A3": 32.84, "by_element": {"La": {"coordination": 7.6, "bond_A": 2.375, "bader_charge_e": 2.14}, "Hf": {"coordination": 6.6, "bond_A": 2.119, "bader_charge_e": 2.73}, "Ta": {"coordination": 5.5, "bond_A": 1.991, "bader_charge_e": 3.02}, "O": {"coordination": 3.2, "bond_A": 2.118, "bader_charge_e": -1.36}}, "mean_anion_shifts_from_fluorite_A": {"tetragonal_along_a": 0.266, "polar_along_c": 0.112, "antipolar_along_c": 0.075}, "mean_stress_in_the_plane_GPa": -10.4}, "gap_eV": {"r²SCAN+rVV10": 4.27, "HSE06": 5.44}}}, "with the layers changing roles": {"motion": "The spacer layers turn polar as the polar ones turn into spacers. Halfway is the Pbcn structure, or the tetragonal one where the antipolar shift vanishes.", "barrier_meV_per_formula_unit": {"r²SCAN+rVV10": 65.2, "r²SCAN": 65.3, "PBEsol": 57.9, "LDA": 54.5, "HSE06": 58.7}, "polarisation_uC_per_cm2": {"r²SCAN+rVV10": 58.1, "r²SCAN": 56.3, "PBEsol": 57.9, "LDA": 59.5}, "steepest_slope_as_a_field_there_and_back_MV_per_cm": {"r²SCAN+rVV10": [15.6, 16.7], "r²SCAN": [15.4, 16.2], "PBEsol": [14.2, 15.2], "LDA": [14.1, 15.5]}, "reversed_state's_energy_meV_per_formula_unit": {"r²SCAN+rVV10": -3.5, "r²SCAN": -3.6, "PBEsol": -3.1, "LDA": -3.0}, "antipolar_shift_near_halfway_A": {"r²SCAN+rVV10": 0.01, "r²SCAN": 0.01, "PBEsol": 0.01, "LDA": 0.01}, "r²SCAN+rVV10": {"anions'_mean_travel_against_the_cations_A": 0.588, "effective_charge_of_an_anion_over_that_travel_e": -2.03, "images": {"charge_switched_uC_per_cm2": [0.0, 9.3, 20.2, 35.0, 44.6, 57.6, 70.1, 81.2, 92.0, 100.3, 106.6, 111.9, 116.1], "energy_meV_per_formula_unit": [0.0, 16.2, 49.4, 65.1, 61.9, 58.4, 61.2, 65.0, 57.0, 35.8, 14.2, 0.5, -3.5], "largest_force_left_eV_per_A": 0.04}}, "top": {"r²SCAN+rVV10": {"a_b_c_A": [5.15, 4.957, 5.144], "angles_deg": [89.6, 88.9, 90.0], "volume_per_cation_site_A3": 32.82, "by_element": {"La": {"coordination": 7.6, "bond_A": 2.377, "bader_charge_e": 2.14}, "Hf": {"coordination": 6.6, "bond_A": 2.121, "bader_charge_e": 2.73}, "Ta": {"coordination": 5.5, "bond_A": 1.989, "bader_charge_e": 3.02}, "O": {"coordination": 3.2, "bond_A": 2.12, "bader_charge_e": -1.36}}, "mean_anion_shifts_from_fluorite_A": {"tetragonal_along_a": 0.262, "polar_along_c": 0.105, "antipolar_along_c": 0.078}, "mean_stress_in_the_plane_GPa": -10.4}, "gap_eV": {"r²SCAN+rVV10": 4.28, "HSE06": 5.45}}}, "across the cation planes": {"motion": "The threefold oxygens go on through a plane of cations, by the Pbcm structure. That moves charge the opposite way to the other two routes.", "barrier_meV_per_formula_unit": {"r²SCAN+rVV10": 135.3, "r²SCAN": 143.9, "PBEsol": 135.3, "LDA": 136.1, "HSE06": 155.5}, "polarisation_uC_per_cm2": {"r²SCAN+rVV10": 67.6, "r²SCAN": 68.6, "PBEsol": 68.0, "LDA": 68.6}, "steepest_slope_as_a_field_there_and_back_MV_per_cm": {"r²SCAN+rVV10": [17.4, 15.8], "r²SCAN": [18.1, 16.3], "PBEsol": [18.2, 16.6], "LDA": [19.2, 17.8]}, "reversed_state's_energy_meV_per_formula_unit": {"r²SCAN+rVV10": 0.5, "r²SCAN": 0.5, "PBEsol": 0.2, "LDA": 0.2}, "r²SCAN+rVV10": {"anions'_mean_travel_against_the_cations_A": 0.702, "effective_charge_of_an_anion_over_that_travel_e": -1.98, "images": {"charge_switched_uC_per_cm2": [0.0, 6.9, 16.2, 29.3, 46.2, 67.7, 86.3, 103.5, 117.8, 128.2, 135.3], "energy_meV_per_formula_unit": [0.0, 8.3, 36.0, 81.2, 119.4, 134.9, 121.8, 83.3, 39.0, 8.9, 0.5], "largest_force_left_eV_per_A": 0.03}}, "top": {"r²SCAN+rVV10": {"a_b_c_A": [5.15, 4.957, 5.125], "angles_deg": [90.8, 89.7, 90.0], "volume_per_cation_site_A3": 32.7, "by_element": {"La": {"coordination": 6.8, "bond_A": 2.385, "bader_charge_e": 2.13}, "Hf": {"coordination": 6.2, "bond_A": 2.108, "bader_charge_e": 2.71}, "Ta": {"coordination": 5.8, "bond_A": 1.982, "bader_charge_e": 3.01}, "O": {"coordination": 3.0, "bond_A": 2.094, "bader_charge_e": -1.35}}, "mean_anion_shifts_from_fluorite_A": {"tetragonal_along_a": 0.367, "polar_along_c": 0.639, "antipolar_along_c": 0.641}, "mean_stress_in_the_plane_GPa": -6.2}, "gap_eV": {"r²SCAN+rVV10": 4.06, "HSE06": 5.15}}}}, "easiest_uniform_route": {"r²SCAN+rVV10": "with the layers changing roles or by the tetragonal structure (within 2 meV)", "r²SCAN": "with the layers changing roles or by the tetragonal structure (within 2 meV)", "PBEsol": "with the layers changing roles or by the tetragonal structure (within 2 meV)", "LDA": "by the tetragonal structure or with the layers changing roles (within 2 meV)", "HSE06": "with the layers changing roles or by the tetragonal structure (within 2 meV)"}, "lowest_free_path_found": {"search": "PET-MAD relaxed 14 paths, towards 3 reversed states. The one that was kept, by its r²SCAN+rVV10 top, began as the route across the cation planes, taken by single rows of oxygen. It has 6 high summits in PET-MAD, of which r²SCAN+rVV10 refined 1.", "barrier_meV_per_formula_unit": {"r²SCAN+rVV10": 33.5, "r²SCAN": 34.2, "PBEsol": 32.4, "LDA": 33.8, "HSE06": 36.3}, "PET-MAD": {"deepest_well_on_the_way_under_both_polar_states_meV_per_formula_unit": 32}, "r²SCAN+rVV10": {"barrier_eV_per_cell": 1.07, "barrier_over_the_lowest_uniform_one": 0.51, "rows_of_oxygen_at_the_top": {"under a fifth of the way": 7, "on their way": 1, "over four fifths of the way": 0}}, "top": {"r²SCAN+rVV10": {"a_b_c_A": [5.15, 4.957, 5.165], "angles_deg": [88.3, 90.0, 90.0], "volume_per_cation_site_A3": 32.95, "by_element": {"La": {"coordination": 6.8, "bond_A": 2.351, "bader_charge_e": 2.14}, "Hf": {"coordination": 6.6, "bond_A": 2.116, "bader_charge_e": 2.72}, "Ta": {"coordination": 6.2, "bond_A": 2.023, "bader_charge_e": 3.03}, "O": {"coordination": 3.3, "bond_A": 2.112, "bader_charge_e": -1.35}}, "mean_anion_shifts_from_fluorite_A": {"tetragonal_along_a": 0.336, "polar_along_c": 0.358, "antipolar_along_c": 0.363}, "mean_stress_in_the_plane_GPa": -8.7}, "gap_eV": {"r²SCAN+rVV10": 4.13, "HSE06": 5.27}}}, "changes": {"from": "HfO2 with La on 6.25% of the cation sites and Ta on 6.25% of the cation sites, as a (001) film at 0% biaxial strain", "the barrier to uniform reversal by the tetragonal structure, in meV per formula unit": {"r²SCAN+rVV10": 9.6, "r²SCAN": 11.0, "PBEsol": 6.5, "LDA": 1.7, "HSE06": 8.1, "methods_agree_on_the_sign": "too close to tell"}, "the barrier to uniform reversal with the layers changing roles, in meV per formula unit": {"r²SCAN+rVV10": 4.4, "PBEsol": 2.1, "LDA": 0.5, "HSE06": 1.6, "methods_agree_on_the_sign": "too close to tell among these, but there is no value in r²SCAN", "note": "The other case's record lists a doubt on this."}, "the barrier to uniform reversal across the cation planes, in meV per formula unit": {"r²SCAN+rVV10": -19.0, "r²SCAN": -23.6, "PBEsol": -20.3, "LDA": -16.3, "HSE06": -27.2, "methods_agree_on_the_sign": "yes"}, "the barrier on the lowest free path found, in meV per formula unit": {"r²SCAN+rVV10": -6.1, "r²SCAN": -7.2, "PBEsol": -5.7, "LDA": -5.2, "HSE06": -7.4, "methods_agree_on_the_sign": "yes"}, "the polarisation that reverses by the tetragonal structure, in μC/cm²": {"r²SCAN+rVV10": 5.9, "r²SCAN": 6.5, "PBEsol": 5.6, "LDA": 4.9, "methods_agree_on_the_sign": "yes"}, "the polarisation that reverses across the cation planes, in μC/cm²": {"r²SCAN+rVV10": -1.1, "r²SCAN": -1.7, "PBEsol": -0.7, "LDA": 0.2, "methods_agree_on_the_sign": "too close to tell"}}, "r²SCAN+rVV10_structure_at_the_top_with_the_layers_changing_roles": {"cell_A": [[10.3, 0.0, 0.0], [0.0, 9.914, 0.0], [0.195, 0.07, 10.285]], "fractional_positions": {"La": "0.0037 0.0017 0.0167; 0.5037 0.4979 0.5150", "Hf": "0.0038 0.0018 0.5140; 0.9921 0.2509 0.2657; 0.9954 0.2485 0.7588; 0.0020 0.5009 0.0132; 0.0068 0.5028 0.5134; 0.9938 0.7433 0.2618; 0.9918 0.7453 0.7604; 0.2450 0.0095 0.2608; 0.2426 0.0059 0.7570; 0.2615 0.2443 0.0037; 0.2524 0.2490 0.5121; 0.2413 0.5062 0.7643; 0.2611 0.7508 0.0158; 0.2515 0.7550 0.5123; 0.5075 0.0031 0.0150; 0.5036 0.9994 0.5129; 0.4970 0.2439 0.2640; 0.4953 0.2397 0.7605; 0.5030 0.5021 0.0123; 0.4968 0.7481 0.2582; 0.7428 0.0090 0.2637; 0.7494 0.0019 0.7638; 0.7532 0.2533 0.0136; 0.7598 0.2487 0.5194; 0.7416 0.5069 0.2570; 0.7478 0.5042 0.7637; 0.7534 0.7544 0.0136; 0.7614 0.7467 0.5062", "Ta": "0.2428 0.5022 0.2575; 0.4949 0.7488 0.7618", "O": "0.1477 0.1451 0.1479; 0.1047 0.1422 0.3932; 0.1417 0.1249 0.6342; 0.1234 0.1484 0.8786; 0.0877 0.3981 0.1666; 0.1612 0.3982 0.3994; 0.1036 0.3778 0.6452; 0.1627 0.3954 0.9128; 0.1523 0.6262 0.1410; 0.1044 0.6406 0.3917; 0.1445 0.6263 0.6365; 0.0999 0.6354 0.8896; 0.1150 0.8729 0.1698; 0.1663 0.9022 0.4160; 0.0953 0.8801 0.6540; 0.1696 0.8801 0.8974; 0.3933 0.1308 0.1376; 0.3560 0.1055 0.3954; 0.3923 0.1237 0.6367; 0.3620 0.1023 0.8904; 0.3351 0.3814 0.1464; 0.3913 0.3526 0.3895; 0.3467 0.3668 0.6593; 0.4162 0.3518 0.9093; 0.3959 0.6254 0.1391; 0.3422 0.6190 0.3763; 0.3883 0.6350 0.6577; 0.3517 0.6083 0.8972; 0.3571 0.8799 0.1460; 0.4157 0.8506 0.4100; 0.3479 0.8720 0.6516; 0.4191 0.8504 0.9041; 0.6398 0.1277 0.1370; 0.6026 0.1308 0.3883; 0.6443 0.1198 0.6365; 0.6067 0.1426 0.8937; 0.5890 0.3842 0.1556; 0.6669 0.3748 0.3935; 0.6148 0.3697 0.6678; 0.6649 0.4048 0.9183; 0.6431 0.6266 0.1306; 0.6192 0.6447 0.3776; 0.6482 0.6403 0.6503; 0.5962 0.6441 0.8880; 0.6032 0.8800 0.1501; 0.6632 0.8931 0.4113; 0.5873 0.8811 0.6627; 0.6562 0.8961 0.9074; 0.8793 0.1343 0.1535; 0.8540 0.1093 0.3983; 0.8961 0.1241 0.6401; 0.8507 0.1292 0.8819; 0.8460 0.3769 0.1479; 0.9150 0.3550 0.4151; 0.8550 0.3733 0.6533; 0.9132 0.3635 0.9038; 0.8956 0.6267 0.1359; 0.8591 0.6070 0.3887; 0.8951 0.6231 0.6370; 0.8507 0.6155 0.8932; 0.8468 0.8675 0.1582; 0.9161 0.8548 0.4071; 0.8435 0.8732 0.6425; 0.8912 0.8610 0.8859"}}, "run_times": ["tighter r²SCAN+rVV10 relaxations of the phases in our DFT code, 7 runs (96 atoms): 65 to 111 s each on 8 vCPUs (AMD EPYC 9755, Intel Xeon, Intel Xeon 6975P-C).", "one route's r²SCAN+rVV10 relaxations and elastic bands in our DFT code, with starts and steps from PET-MAD, 4 runs (96 atoms): 713 to 1,168 s each on 8 vCPUs (AMD EPYC 9755).", "a search for paths with PET-MAD, and its r²SCAN+rVV10 saddles in our DFT code, 2 runs (96 atoms): 1,467 to 1,916 s each on 16 vCPUs (Intel Xeon 6975P-C, Intel Xeon Platinum 8488C).", "r²SCAN+rVV10 single points in our DFT code, with a search for lower electronic states and Bader charges (96 atoms): 2,944 s on 8 vCPUs (AMD EPYC 9755).", "the phases, bands and saddle relaxed again in r²SCAN, in our DFT code, with steps from PET-MAD (96 atoms): 2,047 s on 8 vCPUs (AMD EPYC 9755).", "tighter r²SCAN relaxations of the phases in our DFT code (96 atoms): 430 s on 8 vCPUs (AMD EPYC 9755).", "r²SCAN single points in our DFT code, with a search for lower electronic states (96 atoms): 1,073 s on 8 vCPUs (AMD EPYC 9755).", "the phases, bands and saddle relaxed again in PBEsol, in our DFT code, with steps from PET-MAD (96 atoms): 1,516 s on 8 vCPUs (AMD EPYC 9755).", "tighter PBEsol relaxations of the phases in our DFT code (96 atoms): 349 s on 8 vCPUs (AMD EPYC 9755).", "PBEsol single points in our DFT code, with a search for lower electronic states (96 atoms): 311 s on 8 vCPUs (AMD EPYC 9755).", "the phases, bands and saddle relaxed again in LDA, in our DFT code, with steps from PET-MAD (96 atoms): 2,287 s on 8 vCPUs (AMD EPYC 9755).", "tighter LDA relaxations of the phases in our DFT code (96 atoms): 248 s on 8 vCPUs (AMD EPYC 9755).", "LDA single points in our DFT code, with a search for lower electronic states (96 atoms): 292 s on 8 vCPUs (AMD EPYC 9755).", "HSE06 single points in our DFT code, with a search for lower electronic states (96 atoms): 95 s on one H100.", "r²SCAN+rVV10 single points in our DFT code, with a search for lower electronic states and Berry phases (96 atoms): 2,669 s on 8 vCPUs (AMD EPYC 9755).", "r²SCAN single points in our DFT code, with a search for lower electronic states and Berry phases (96 atoms): 2,615 s on 8 vCPUs (AMD EPYC 9755).", "PBEsol single points in our DFT code, with a search for lower electronic states and Berry phases (96 atoms): 832 s on 8 vCPUs (AMD EPYC 9755).", "LDA single points in our DFT code, with a search for lower electronic states and Berry phases (96 atoms): 744 s on 8 vCPUs (AMD EPYC 9755)."]}